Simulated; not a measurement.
{"formula": "Nd3InS6", "space_group": "Pnnm", "property": "dielectric response", "method": {"name": "r²SCAN perturbation theory, at 0 K", "program": "our DFT code", "known_error": "In our tests against measurements, in r²SCAN, electronic permittivities of main-group and closed-shell compounds were typically 4% too high (65 crystals), and static ones from 20 to 40 were 16% off (20, mostly measured at room temperature), but no tested crystal had 4f in the core without being an oxide."}, "notes": ["In our tests on crystals that have gaps under 1.5 eV and no Pb or Bi, the electronic permittivity was up to 40% off.", "The indices and the reflectance, at normal incidence, hold well below the gap and above the vibrations, and the polarisability is by Clausius and Mossotti's relation. A single permittivity is a mean over directions, and the single index and the reflectance follow from the mean electronic permittivity. The principal indices are listed lowest first, and the birefringence is their spread.", "Tensors have x along a and y in the plane of a and b, and a Born tensor is that of the atom at its site's listed position, with a row for each direction of the field. An element's sites are numbered in the structure's order.", "The listed frequencies are harmonic, at Γ and transverse, with each degenerate set given once. Stability away from Γ wasn't calculated.", "The remaining notes are on the crystal's structure and ground state.", "Nd is calculated as trivalent, with its 4f electrons held in the core, so their moment and levels are left out. Its PAW file is pslibrary's, regenerated with an added f projector that was set by agreement with VASP.", "The gap in r²SCAN is typically 20 to 30% too narrow, by our tests."], "caution": "The crystal's structure or ground state is in some doubt; see the notes after the results.", "values": {"static_permittivity": 23.1, "electronic_permittivity": 7.4, "ionic_permittivity": 15.7, "refractive_index": 2.72, "principal_refractive_indices": [2.684, 2.713, 2.761], "birefringence": 0.077, "reflectance_below_the_gap": 0.214, "electronic_polarisability_Å3_per_formula_unit": 37.5, "static_permittivity_tensor": [[19.8, 0, 0], [0, 17.9, 0], [0, 0, 31.4]], "electronic_permittivity_tensor": [[7.21, 0, 0], [0, 7.62, 0], [0, 0, 7.36]], "born_charges_e": [{"site": "Nd1", "mean": 4.3, "tensor": [[4.28, 0.02, 0], [0.12, 4.08, 0], [0, 0, 4.54]]}, {"site": "Nd2", "mean": 3.99, "tensor": [[4.22, 0.11, 0], [0.1, 4.0, 0], [0, 0, 3.75]]}, {"site": "Nd3", "mean": 3.75, "tensor": [[3.43, -0.05, 0], [-0.16, 3.73, 0], [0, 0, 4.08]]}, {"site": "In1", "mean": 3.98, "tensor": [[3.39, 0.34, 0], [0.05, 4.33, 0], [0, 0, 4.22]]}, {"site": "In2", "mean": 3.58, "tensor": [[3.32, -0.19, 0], [-0.11, 3.34, 0], [0, 0, 4.09]]}, {"site": "S1", "mean": -2.69, "tensor": [[-2.43, -0.47, 0], [-0.47, -2.41, 0], [0, 0, -3.23]]}, {"site": "S2", "mean": -2.41, "tensor": [[-2.89, -0.11, 0], [0.04, -2.22, 0], [0, 0, -2.13]]}, {"site": "S3", "mean": -2.69, "tensor": [[-2.32, 0.56, 0], [0.44, -2.77, 0], [0, 0, -3.0]]}, {"site": "S4", "mean": -2.68, "tensor": [[-1.99, -0.23, 0], [-0.14, -3.16, 0], [0, 0, -2.89]]}, {"site": "S5", "mean": -2.81, "tensor": [[-3.04, 0.32, 0], [0.41, -2.27, 0], [0, 0, -3.13]]}, {"site": "S6", "mean": -2.53, "tensor": [[-2.63, -0.12, 0], [-0.01, -2.81, 0], [0, 0, -2.15]]}], "infrared_active_frequencies_cm-1": [31, 48, 50, 63, 66, 71, 78, 82, 84, 84, 94, 94, 99, 107, 117, 125, 130, 134, 144, 150, 159, 166, 169, 169, 173, 181, 185, 194, 195, 200, 202, 209, 214, 222, 224, 225, 230, 236, 239, 246, 249, 251, 260, 265, 277, 279, 292, 296, 299, 300, 381, 384], "permittivity_that_each_adds": [4.21, 0.01, 0.07, 0.58, 0.04, 0.06, 0.13, 0.03, 0.03, 0.15, 0.07, 0.05, 0.01, 0.17, 0.16, 0.11, 0.0, 0.01, 0.06, 0.11, 0.45, 0.34, 1.05, 0.9, 0.01, 0.17, 1.53, 0.16, 2.31, 0.25, 0.41, 0.49, 0.78, 0.0, 0.1, 0.14, 0.09, 0.0, 0.01, 0.04, 0.06, 0.01, 0.06, 0.03, 0.03, 0.01, 0.0, 0.13, 0.0, 0.01, 0.02, 0.02], "other_optical_frequencies_cm-1": [28, 49, 51, 53, 60, 62, 64, 69, 71, 72, 75, 76, 78, 84, 86, 86, 104, 109, 117, 120, 127, 135, 149, 154, 159, 167, 181, 182, 182, 185, 189, 191, 193, 193, 194, 201, 202, 203, 204, 204, 204, 210, 212, 216, 218, 220, 223, 231, 234, 236, 245, 248, 248, 250, 253, 255, 276, 287, 295, 298, 299, 312, 321, 359, 359], "highest_polar_longitudinal_frequency_cm-1": 388}, "structure": {"cell": {"a": 13.866, "b": 16.783, "c": 3.971}, "sites": [["Nd", "4g", 0.2476, 0.1055, 0], ["Nd", "4g", 0.3116, 0.8539, 0], ["Nd", "4g", 0.4591, 0.2777, 0], ["In", "2a", 0, 0, 0], ["In", "2c", 0, 0.5, 0], ["S", "4g", 0.1107, 0.2522, 0], ["S", "4g", 0.1125, 0.8869, 0], ["S", "4g", 0.182, 0.7138, 0], ["S", "4g", 0.1878, 0.4806, 0], ["S", "4g", 0.4065, 0.5823, 0], ["S", "4g", 0.4791, 0.1025, 0]], "relaxed_in": "r²SCAN", "starting_structure": "a calculated one from the Materials Project"}, "ground_state": {"method": "r²SCAN", "program": "our DFT code", "energy_above_hull_meV_per_atom": 0, "magnetic_order_without_4f_moments": "none"}, "notes_on_the_results": {"notes": ["Of the 15.7 that the ions add to the mean permittivity, 4.21 comes from the vibration at 31 cm⁻¹ (kinetic energy 92% In), 2.31 from that at 195 cm⁻¹ (79% S and 14% Nd) and 1.53 from that at 185 cm⁻¹ (63% S, 24% Nd and 14% In). The polar vibrations' mean frequency, weighted by what each adds and taken over inverse squares, is 57 cm⁻¹.", "The lowest optical vibration's kinetic energy is 94% In, and the highest one's 85% S and 14% In.", "The structure's symmetry forbids piezoelectricity.", "The remaining notes are on the crystal's structure and ground state.", "The crystal's relaxation moved far from the starting structure.", "The crystal's relaxation began in space group P2_12_12 with 40 atoms in the primitive cell, and ended within 0.03 Å of the higher symmetry of space group Pnnm."]}, "run_times": {"this_property": ["Our DFT code, r²SCAN DFPT Γ-point phonons, permittivity and Born charges with their ground state (40 atoms, 28 k-points, 224-point k-mesh for the field's response in a reduced basis): 2.8 h on 16 vCPUs (AMD EPYC)."]}}